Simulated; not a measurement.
{"material": "MoSTe on PtSeTe", "family": "stacked monolayers of transition-metal dichalcogenides", "design": {"first": "PtSeTe", "second": "MoSTe"}, "what": "The band offsets of one monolayer on another. The barrier for an electron is the second sheet's conduction edge less the first's, and for a hole the first's valence edge less the second's. Where a sheet's two faces are of different elements, the one named last faces the other sheet. A polar sheet's free structure may be given either way up. No sheet's stability was tested. Structures are Cartesian, in Å.", "method": "Each free sheet is relaxed in r²SCAN+rVV10 within its structure type, after a rough relaxation in PBEsol. Its band edges against the vacuum are HSE06's, with r²SCAN's shift by spin–orbit coupling. A slightly strained common cell, relaxed in r²SCAN+rVV10, adds the dipole that joining makes. It stands for a twisted or incommensurate stack, on which the spacing and binding depend. The sheets' mixing of states and screening of each other are left out, as are excitons, and an alloy is one ordered cell. All is in VASP, without spin polarisation.", "check_against_measurements": {"summary": "Five measured barriers for electrons, all between dichalcogenides of Mo, W or Pt, were missed by 0.07 eV on average, and the difference between two that share a sheet by 0.13 eV, against 0.29 for predicting no change. Three are differences of excitons' energies that neglect their binding, so are probably too small (Baranowski 2017, Catanzaro 2023, Zhao 2024), one is converted from a valence offset (Li 2021, with Goryca 2019's gaps), and the only one from tunnelling spectra was missed by 0.26 eV (Zhang 2025). No polar sheet, no sheet of Zr, Hf or Pd, and no gap or binding energy was checked.", "properties": {"barrier for electrons": {"bar": "missed, with only five measured junctions and four independent changes, where it asks for six of each (their error in a change was 0.13 eV, against 0.29 for predicting none)", "least_change_taken_as_resolved": "0.3 eV"}}, "failed": {"barrier for holes": "an error in a change of 1.12 eV, against a bar of 0.35 and 1.07 for predicting no change, mostly through three doubtful measurements among nine"}}, "caution": "Some of these results are doubtful; see the notes after them.", "first": {"name": "PtSeTe", "formula": "PtTeSe", "structure_type": "octahedra, like CdI₂", "edges_against_the_facing_vacuum_eV": {"r2SCAN": {"valence": -4.976, "conduction": -3.849}, "HSE06": {"valence": -5.115, "conduction": -3.682}, "HSE06_with_spin_orbit_shift": {"valence": -4.844, "conduction": -3.713}}, "edges_in_this_cell's_zone": ["Γ", "0.82 Å⁻¹ from Γ"], "gap_eV": 1.131, "least_direct_gap_eV": 1.656, "vacuum_rise_from_far_to_facing_side_eV": -0.883, "before_relaxing": {"symbols": ["Se", "Pt", "Te"], "cell": [[3.6608, 0.0, 0.0], [-1.8304, 3.170346, 0.0], [0.0, 0.0, 17.188142]], "positions": [[-0.0, 2.113564, 7.0], [0.0, 0.0, 8.444454], [1.8304, 1.056782, 10.188142]]}, "relaxed": {"symbols": ["Se", "Pt", "Te"], "cell": [[3.832608, 0.0, 0.0], [-1.916304, 3.319136, 0.0], [0.0, 0.0, 16.727501]], "positions": [[-0.0, 2.212757, 7.0], [-0.0, 0.0, 8.309944], [1.916304, 1.106379, 9.727501]]}}, "second": {"name": "MoSTe", "formula": "MoTeS", "structure_type": "trigonal prisms, like MoS₂", "edges_against_the_facing_vacuum_eV": {"r2SCAN": {"valence": -4.525, "conduction": -3.407}, "HSE06": {"valence": -4.752, "conduction": -3.243}, "HSE06_with_spin_orbit_shift": {"valence": -4.738, "conduction": -3.248}}, "edges_in_this_cell's_zone": ["0.06 Å⁻¹ from Γ", "K"], "gap_eV": 1.49, "least_direct_gap_eV": 1.747, "vacuum_rise_from_far_to_facing_side_eV": -1.564, "before_relaxing": {"symbols": ["S", "Mo", "Te"], "cell": [[3.1571, 0.0, 0.0], [-1.57855, 2.734129, 0.0], [0.0, 0.0, 17.622371]], "positions": [[-0.0, 1.822753, 7.0], [0.0, 0.0, 8.576602], [-0.0, 1.822753, 10.622371]]}, "relaxed": {"symbols": ["S", "Mo", "Te"], "cell": [[3.353592, 0.0, 0.0], [-1.676796, 2.904296, 0.0], [0.0, 0.0, 17.358721]], "positions": [[-0.0, 1.936197, 7.0], [-0.0, 0.0, 8.468787], [-0.0, 1.936197, 10.358721]]}}, "alignment": "type I, with both carriers lowest in PtSeTe", "barriers_from_first_into_second_eV": {"electron": 0.353, "hole": 0.005}, "stack": {"principal_strains": [[0.0052, 0.0052], [-0.0051, -0.0051]], "spacing_A": 3.902, "rigid_binding_meV_per_A2": 15.74, "rise_of_second_sheet_by_the_dipole_eV": -0.112, "before_relaxing": {"symbols": ["Se", "Pt", "Te", "Se", "Pt", "Te", "Se", "Pt", "Te", "S", "Mo", "Te", "S", "Mo", "Te", "S", "Mo", "Te", "S", "Mo", "Te"], "cell": [[6.672817, 0.0, 0.0], [3.336408, 5.778829, 0.0], [0.0, 0.0, 23.668222]], "positions": [[2.224272, 0.0, 7.0], [0.0, 0.0, 8.309944], [4.448545, 3.852553, 9.727501], [5.560681, 1.926276, 7.0], [3.336408, 1.926276, 8.309944], [4.448545, -0.0, 9.727501], [2.224272, 3.852553, 7.0], [6.672817, 3.852553, 8.309944], [1.112136, 1.926276, 9.727501], [3.646408, 2.096276, 16.668222], [1.978204, 3.059414, 15.199435], [3.646408, 2.096276, 13.309501], [6.982817, 2.096276, 16.668222], [5.314613, 3.059414, 15.199435], [6.982817, 2.096276, 13.309501], [5.314612, 4.985691, 16.668222], [0.31, 0.17, 15.199435], [5.314612, 4.985691, 13.309501], [8.651021, 4.985691, 16.668222], [3.646409, 0.17, 15.199435], [8.651021, 4.985691, 13.309501]]}, "relaxed": {"symbols": ["Se", "Pt", "Te", "Se", "Pt", "Te", "Se", "Pt", "Te", "S", "Mo", "Te", "S", "Mo", "Te", "S", "Mo", "Te", "S", "Mo", "Te"], "cell": [[6.672817, 0.0, 0.0], [3.336408, 5.778829, 0.0], [0.0, 0.0, 23.982851]], "positions": [[2.223683, -0.000709, 7.000349], [-7e-05, -0.000418, 8.302959], [4.446867, 3.848458, 9.709438], [5.561677, 1.926065, 7.0], [3.33645, 1.926052, 8.297266], [4.444235, 0.003827, 9.708508], [8.89655, 3.853129, 7.000042], [6.672613, 3.852776, 8.301566], [1.118154, 1.926261, 9.705046], [3.646498, 2.096511, 16.981985], [1.978172, 3.058829, 15.508462], [3.645497, 2.095001, 13.604758], [6.982582, 2.096886, 16.982851], [5.313498, 3.060342, 15.508306], [6.977969, 2.097277, 13.614374], [5.315189, 4.986408, 16.982545], [0.31054, 0.169868, 15.509444], [5.316948, 4.988268, 13.608402], [8.651434, 4.98581, 16.982592], [3.647319, 0.169857, 15.50744], [8.653632, 4.982685, 13.61054]]}}, "notes_on_the_results": {"warnings": ["One barrier is too near zero for this method to settle the type of alignment."]}, "run_times": ["r²SCAN+rVV10 relaxation of a free sheet in VASP, on 8×8 k-points (3 atoms): 278 s on 16 vCPUs (AMD EPYC).", "r²SCAN and HSE06 bands of a free sheet in VASP, on 12×12 k-points (3 atoms): 87 s on 16 vCPUs (Intel Xeon).", "r²SCAN bands of a free sheet with spin–orbit coupling in VASP, on 24×24 k-points (3 atoms): 518 s on 16 vCPUs (AMD EPYC).", "r²SCAN+rVV10 relaxation of a free sheet in VASP, on 10×10 k-points (3 atoms): 472 s on 16 vCPUs (Intel Xeon).", "r²SCAN and HSE06 bands of a free sheet in VASP, on 18×18 k-points (3 atoms): 262 s on 16 vCPUs (Intel Xeon).", "r²SCAN bands of a free sheet with spin–orbit coupling in VASP, on 36×36 k-points (3 atoms): 470 s on 16 vCPUs (Intel Xeon).", "r²SCAN+rVV10 search for the stack's spacing in VASP, on 3×3 k-points (21 atoms): 861 s on 16 vCPUs (AMD EPYC).", "r²SCAN+rVV10 relaxation of the stack in VASP, on 3×3 k-points (21 atoms): 261 s on 16 vCPUs (AMD EPYC).", "r²SCAN+rVV10 energy and dipole of the stack in VASP, on 3×3 k-points (21 atoms): 200 s on 16 vCPUs (Intel Xeon).", "r²SCAN+rVV10 energy and dipole of the stack's lower sheet in VASP, on 3×3 k-points (9 atoms): 87 s on 16 vCPUs (AMD EPYC).", "r²SCAN+rVV10 energy and dipole of the stack's upper sheet in VASP, on 3×3 k-points (12 atoms): 178 s on 16 vCPUs (AMD EPYC)."]}